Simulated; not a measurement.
{"formula": "BiGa2BO6", "space_group": "C2/c", "property": "dielectric response", "method": {"name": "r²SCAN perturbation theory, at 0 K", "program": "dft", "known_error": "In our tests of r²SCAN on salts of Pb or Bi, without spin–orbit coupling, no electronic permittivity under 10 was compared with a measurement."}, "notes": ["The indices and the reflectance, at normal incidence, hold well below the gap and above the vibrations, and the polarisability is by Clausius and Mossotti's relation. A single permittivity is a mean over directions, and the single index and the reflectance follow from the mean electronic permittivity. The principal indices are listed lowest first, and the birefringence is their spread.", "Tensors have x along a and y in the plane of a and b, and a Born tensor is that of the atom at its site's listed position, with a row for each direction of the field. An element's sites are numbered in the structure's order.", "The listed frequencies are harmonic, at Γ and transverse, with each degenerate set given once, and a negative one is imaginary. Stability away from Γ wasn't calculated.", "The remaining notes are on the crystal's structure and ground state.", "With spin–orbit coupling a gap in r²SCAN is usually too narrow, so it needn't be nearer the real one than the gap without."], "caution": "Some of these results are doubtful; see the notes after them.", "structure": {"cell": {"a": 10.525, "b": 8.685, "c": 6.043, "beta": 118.98}, "sites": [["Bi", "4e", 0, 0.1874, 0.25], ["Ga", "8f", 0.2026, 0.4325, 0.1399], ["B", "4e", 0, 0.8187, 0.25], ["O", "8f", 0.0853, 0.2694, 0.9799], ["O", "8f", 0.0987, 0.0841, 0.6978], ["O", "8f", 0.1662, 0.4106, 0.4136]], "relaxed_in": "r²SCAN", "starting_structure": "a calculated one from the Alexandria database"}, "values": {"static_permittivity": null, "electronic_permittivity": 4.1, "ionic_permittivity": null, "refractive_index": 2.03, "principal_refractive_indices": [1.973, 2.038, 2.064], "birefringence": 0.091, "reflectance_below_the_gap": 0.115, "electronic_polarisability_Å3_per_formula_unit": 14.7, "static_permittivity_tensor": null, "electronic_permittivity_tensor": [[3.96, 0, -0.14], [0, 4.15, 0], [-0.14, 0, 4.2]], "born_charges_e": [{"site": "Bi", "mean": 4.84, "tensor": [[4.33, 0, -0.91], [0, 5.19, 0], [-0.88, 0, 4.99]]}, {"site": "Ga", "mean": 2.9, "tensor": [[3.03, 0.46, 0.17], [0.52, 2.74, -0.29], [0.06, -0.39, 2.94]]}, {"site": "B", "mean": 2.6, "tensor": [[2.23, 0, -0.56], [0, 2.34, 0], [-0.22, 0, 3.22]]}, {"site": "O1", "mean": -2.19, "tensor": [[-1.86, -0.61, 0.49], [-0.71, -2.01, -0.61], [0.36, -0.58, -2.7]]}, {"site": "O2", "mean": -2.29, "tensor": [[-2.5, 0.16, 0.02], [0.16, -2.15, 0.5], [0.14, 0.35, -2.22]]}, {"site": "O3", "mean": -2.14, "tensor": [[-1.94, -0.36, 0.06], [-0.29, -2.34, -0.68], [-0.01, -0.7, -2.13]]}], "infrared_active_frequencies_cm-1": [61, 71, 94, 105, 189, 198, 216, 219, 243, 247, 274, 299, 340, 407, 448, 488, 491, 558, 636, 649, 693, 706, 769, 884, 912, 989, 1017], "permittivity_that_each_adds": null, "other_optical_frequencies_cm-1": [-72, 45, 61, 95, 106, 108, 152, 173, 189, 212, 251, 262, 280, 305, 326, 332, 423, 472, 482, 522, 543, 618, 672, 686, 731, 781, 882, 883, 978, 1015], "highest_polar_longitudinal_frequency_cm-1": 1102}, "ground_state": {"method": "r²SCAN", "program": "dft", "energy_above_hull_meV_per_atom": 83, "magnetic_order": "none"}, "notes_on_the_results": {"notes": ["The static permittivity is too unsure to count as a result. A vibration at Γ is imaginary, at 72i cm⁻¹, so in r²SCAN the crystal would distort, unless zero-point motion or heat holds it. The ions' response holds only at a minimum. Moving the atoms along the vibration at 72i cm⁻¹ would lower the space group to P-1. As calculated, the static permittivity would be 40.7 along b, and from 18.7 to 29.2 in the plane of a and c, with a mean of 29.5.", "The lowest optical vibration's kinetic energy is 61% O, 23% Ga and 15% Bi, and the highest one's 59% B and 40% O.", "By site, the lowest vibration's kinetic energy is 40% O2, 23% Ga, 15% O3 and 15% Bi.", "The structure's symmetry forbids piezoelectricity.", "The remaining notes are on the crystal's structure and ground state.", "Without spin–orbit coupling, a wide gap in r²SCAN of an oxide of Bi is typically within about 10% of the measured edge of absorption."]}, "run_times": {"this_property": ["r²SCAN DFPT Γ-point phonons, permittivity and Born charges with their ground state (20 atoms, 45 k-points, further k-points of its own for the field's response): 49 s on 16 vCPUs (Intel Xeon)."]}}